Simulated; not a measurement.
{"formula": "Sr2CaWO6", "space_group": "P2_1/c", "property": "the band gap in LAK, TASK, mTASK or HLE17, semilocal stand-ins for a hybrid", "method": {"name": "a meta-GGA made for gaps, starting from the crystal as relaxed in r²SCAN", "program": "VASP 6.6.1", "settings": {"functional": "HLE17"}, "run_in": "HLE17", "in_general": "Each meta-GGA is self-consistent on the ground state's structure and magnetic order, without spin–orbit coupling. Against measured gaps, our mean signed errors for s–p semiconductors and for insulators over 4.5 eV were: TASK +0.1 and −0.5 eV, mTASK +0.4 and +0.5, LAK −0.2 and −2.4, HLE17 −0.3 and −1.7, and r²SCAN −0.6 and −2.5. All were low for oxides with empty d shells, and TASK averaged −0.7 in oxides and fluorides. VASP gives the levels, and our own scripts find the band edges. Any check in GPAW calls Libxc through a wrapper of our own for LAK and HLE17, and makes some of its PAW files afresh.", "caveats": ["HLE17's authors scaled its exchange and correlation empirically, partly to match semiconductors' measured band gaps, and this crystal may have been among those used."]}, "values": {"band_gap_in_HLE17_in_eV": 3.38, "excess_of_the_least_direct_gap_over_the_band_gap_in_HLE17_in_eV": 0.04}, "structure": {"cell": {"a": 5.759, "b": 5.876, "c": 10.026, "beta": 125.22}, "sites": [["Sr", "4e", 0.2391, 0.0426, 0.7485], ["Ca", "2a", 0, 0, 0], ["W", "2d", 0.5, 0, 0.5], ["O", "4e", 0.1918, 0.1874, 0.4602], ["O", "4e", 0.2691, 0.7325, 0.4524], ["O", "4e", 0.3557, 0.0271, 0.2733]], "relaxed_in": "r²SCAN", "starting_structure": "a measured one from the Crystallography Open Database"}, "notes_on_the_results": {"notes": ["Band gap in HLE17, by VASP, on the structure that r²SCAN gave: 3.38 eV, indirect, from the zone-boundary point k = (0, 0.5, 0.5) to Γ. The least direct gap is 3.41 eV, at Γ. Here k is in the reciprocal axes of the conventional cell.", "Band gap in r²SCAN itself, by our DFT code in the ground state: 3.59 eV, indirect, from a point near k = (0.02, 0.37, 0.22) to Γ."]}, "run_times": {"this_calculation": ["VASP, HLE17 ground state and band-edge search (20 atoms, 36 k-points): 13 min on 16 vCPUs (AMD EPYC)."]}}